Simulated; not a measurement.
{"formula": "Lu2O3", "space_group": "Ia-3", "property": "the elastic constants, and the bulk, shear and Young's moduli", "method": {"name": "small strains, starting from the crystal as relaxed in vdW-DF3-opt2", "program": "VASP 6.6.1", "run_in": "vdW-DF3-opt2", "as_run": ["VASP strained the relaxed crystal, in vdW-DF3-opt2."], "in_general": "The cell is strained slightly along each independent direction, its atoms are relaxed, and the elastic constants are read from the stresses, in the ground state's own method and magnetic order. The moduli are Hill's means for a dense polycrystal at 0 K. They say how a perfect crystal gives at first, and nothing of when it yields or breaks. Our DFT code, VASP or ABINIT gives the forces and stresses, and our own scripts fit the constants to them. Outside our DFT code they also relax the atoms, and they correct VASP's stress for its cutoff."}, "notes": ["VASP strained the relaxed crystal, in vdW-DF3-opt2."], "values": {"bulk_modulus_in_GPa": 157, "shear_modulus_in_GPa": 71, "Young's_modulus_in_GPa": 185}, "structure": {"cell": {"a": 10.379}, "sites": [["Lu", "8a", 0, 0, 0], ["Lu", "24d", 0.2831, 0, 0.25], ["O", "48e", 0.0975, 0.1418, 0.6298]], "relaxed_in": "vdW-DF3-opt2", "starting_structure": "a published one from the Crystallography Open Database, whose coordinates are uncertain"}, "notes_on_the_results": {"notes": ["Elastic constants in GPa (atoms relaxed under strains of about 1%): C₁₁ = 237, C₁₂ = 117, C₄₄ = 79.2.", "A polycrystal, by Hill's mean: bulk modulus 157 GPa, shear modulus 70.7 GPa, Young's modulus 185 GPa, Poisson's ratio 0.30."]}, "run_times": {"this_calculation": ["The learned potential PET-OMat, finite-difference Hessian to precondition DFT's relaxation, 3 runs (40 atoms): 9 to 15 s each on 4 vCPUs (Intel Xeon), summing to 39 s.", "VASP, vdW-DF3-opt2 relaxation in a fixed cell for the elastic constants, 3 runs (40 atoms, 32 k-points): from 9.4 min (1 step) to 31 min (3 steps) on 32 vCPUs, summing to 71 min.", "Together these used 38 vCPU-hours."]}}